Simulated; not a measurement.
{"formula": "Ag2InGaS4", "space_group": "I-4", "property": "self-trapping of a carrier as a small polaron", "of": {"carrier": "hole"}, "method": {"name": "r²SCAN supercell at one k-point, searched from several distortions in PBEsol, with the carrier's self-interaction avoided by taking its energy from an orbital of the distorted, neutral cell and its forces from a run with a twentieth of it", "program": "VASP 6.6.1, with our DFT code for the permittivities", "known_error": "In 34 cases in oxides and halides, of which only three were free holes, it agreed with measurement on whether a carrier traps itself."}, "notes": ["A starting distortion around a single atom was calculated for S and Ag, and for no other element.", "Only a few of the crystal's bonds and sites were distorted, so a trap elsewhere isn't ruled out.", "The remaining notes are on the crystal's structure and ground state.", "r²SCAN puts Cu's and Ag's filled d levels too high, so such a compound's gap is typically 0.6 to 1.1 eV too narrow, and can close."], "structure": {"cell": {"a": 5.823, "c": 10.873}, "sites": [["Ag", "2a", 0, 0, 0], ["Ag", "2c", 0, 0.5, 0.25], ["In", "2b", 0, 0, 0.5], ["Ga", "2d", 0, 0.5, 0.75], ["S", "8g", 0.2244, 0.2653, 0.6316]], "relaxed_in": "r²SCAN", "starting_structure": "a calculated one from the Materials Project"}, "values": {"trapping_energy_eV": 0.0}, "ground_state": {"method": "r²SCAN", "program": "our DFT code", "energy_above_hull_meV_per_atom": 0, "magnetic_order": "none"}, "notes_on_the_results": {"notes": ["The supercell has 48 atoms, and its images lie 10.7 Å apart. In that cell, at one mean-value k-point, away from Γ, VASP relaxed five starting distortions with PBEsol, in which none bound the hole, and then the likeliest of them with r²SCAN. In r²SCAN, at that k-point, the undistorted cell's highest filled orbital is 48% on S and 47% on Ag, counting only what lies within spheres about the atoms.", "No self-trapped hole was found. From the likeliest starting structure it spread too far to count as localised in both functionals, even when the forces that it exerts on the atoms were artificially increased. So the trapping energy is given as 0. A large polaron, wider than the cell, isn't ruled out."]}, "run_times": {"this_property": ["Our DFT code, r²SCAN single point (8 atoms, 4×4×4 k-mesh): 6 s on 4 vCPUs (AMD EPYC).", "Our DFT code, r²SCAN DFPT Γ-point phonons, permittivity and Born charges with their ground state (8 atoms, 128 k-points, 9×9×9 k-mesh for the density and further k-points of its own for the field's response): 80 s on 16 vCPUs (AMD EPYC).", "pydefect, finite-size charge corrections, 2 runs: 3 s each on 4 vCPUs (AMD EPYC)."]}}